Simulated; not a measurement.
{"formula": "Co2O(PO4)", "space_group": "C2/c", "property": "magnetic ground state among collinear orders", "method": {"name": "r²SCAN+U (U = 2.3 eV on Co)", "program": "dft", "known_error": "On oxides and halides with a U in our tests, it told rightly whether a magnet has a net moment or is an antiferromagnet in 158 of 184, missed measured ordered moments by 0.3 μB on average, and gave an order to 10 of 11 that really have none. Its competing phases and elements may have used any of our builds. Put on one zero, their energies agreed within 0.13 meV per atom in nine of ten, but about one magnetic run in fifty ended in another state."}, "notes": ["The moments are spins alone, and a site's is that within a sphere whose radius is about 0.4 of its atom's shortest bond.", "A label such as Co1 counts that element's sites, in the structure's order.", "In our tests on oxides, the gap in r²SCAN with a U missed measured ones by 0.5 eV on average, and was about as often too wide as too narrow."], "caution": "Some of these results are doubtful; see the notes after them.", "structure": {"cell": {"a": 7.55, "b": 7.575, "c": 6.999, "beta": 120.05}, "sites": [["Co", "4a", 0, 0, 0], ["Co", "4c", 0.25, 0.25, 0], ["P", "4e", 0, 0.381, 0.25], ["O", "4e", 0, 0.9049, 0.25], ["O", "8f", 0.0322, 0.2614, 0.0927], ["O", "8f", 0.1878, 0.4978, 0.8664]], "relaxed_in": "r²SCAN+U (U = 2.3 eV on Co)", "starting_structure": "a calculated one from the Materials Project"}, "values": {"magnetic_order": "antiferromagnetic", "kind_of_order_is_decided_in_this_method": false, "net_moment_μB_per_formula_unit": 0.0, "site_moments_μB": {"Co1": [2.93, -2.93], "Co2": [2.62, -2.62], "O2": [0.07, -0.07], "O3": [0.07, -0.07]}, "list_of_orders": [{"order": "the ground state's order (spins opposed in none of the Co1–Co2 pairs at 2.67 Å and all of the Co1–Co1 pairs at 3.50 Å)", "energy_meV_per_magnetic_atom": -145}, {"order": "spins opposed in all of the Co1–Co2 pairs at 2.67 Å and none of the Co1–Co1 pairs at 3.50 Å", "energy_meV_per_magnetic_atom": -53}, {"order": "spins opposed in half of the Co1–Co2 pairs at 2.67 Å and all of the Co1–Co1 pairs at 3.50 Å", "energy_meV_per_magnetic_atom": -6.2}, {"order": "parallel spins", "energy_meV_per_magnetic_atom": 0}]}, "ground_state": {"method": "r²SCAN+U", "program": "dft", "energy_above_hull_meV_per_atom": 20}, "notes_on_the_results": {"notes": ["By their coarse meshes of k-points, the list's energies can be several meV off.", "Spins are parallel out to 2.67 Å, and opposed in all of the Co1–Co1 pairs at 3.50 Å and in all of the Co1–Co2 pairs at 3.57 Å. The spins form alternating (001) layers, 3.0 Å apart.", "This is the lowest state found from 17 collinear starts. The list's distances and energies, per Co, are from rougher runs with fewer k-points, on one structure close to the final one. With the two compared states relaxed and with the full k-points, this state lies 116 meV per Co below parallel spins. The list leaves out further states, from −2.6 up. In the list, the state at 0 is a metal.", "The electrons with a U may settle in several states, and this is the lowest that a search found in this cell."]}}